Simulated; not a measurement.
{"subject": "A step of wet etching: the Ge–Ge bond of Ge(GeH₃)(OH)₂–GeH₃, attacked in water by F⁻, with 6 further water molecules", "context": "The cluster is a free molecule that stands for one site of germanium, with no lattice to hold it. The etchant is met in ammonium fluoride and buffered HF. Clusters and etchants are crossed systematically, so this needn't be a workable etch, and one step's rate isn't a film's etch rate.", "cluster_smiles": "[OH][Ge:1]([OH])([GeH3])[GeH3:2]", "etchant_smiles": "[F-:3]", "numbered_atoms": "1 is the centre, 2 leaves it, and 3 or an atom like it attacks. Protons on N, O, S and halogens are free to move, so the names are of the starting forms.", "total_charge": -1, "method": {"search": "A learned potential (OrbMol-v2), with a correction for the solvent that we fitted to DFT, searched at random for the complexes, intermediates and saddles, with protons passing directly or by way of the other molecules. It kept only paths on which the named etchant breaks the named bond, though a water may bind the centre too, and which leave the cluster's other bonds whole. So an attack by another of the molecules, on another bond or on a capping group may be faster. Most of that search ran on a quicker network that we taught to copy the potential, which then refined the lowest. All structures are closed shells, so no path by way of radicals, or of the solid's own electrons and holes, was searched.", "structures_and_vibrations": "B3LYP-D4 in PySCF, in a C-PCM continuum of water with SMD's radii (but at least 2 Å for metals), then converged the lowest candidates, followed each saddle downhill to both its ends by relaxations in short steps, and gave the vibrations, by differences of its forces. Its basis is def2-SVP on H to F, and def2-TZVP on heavier atoms without the main groups' f functions, with diffuse functions on N, chalcogens and halogens. Every structure, vibration and energy here is from DFT or beyond. ", "energies": "Final energies are single points by PySCF, in the def2-TZVPD basis with density fitting, in SMD's continuum of water at 25 °C, with SMD18's radii for Br and I and at least 2 Å for each metal. Elements past Kr have def2's scalar-relativistic core potentials, and there is no other relativity, no spin–orbit coupling and no counterpoise correction. The second continuum is C-PCM, with 1.2 times the van der Waals radii (1.32 Å for H, and at least 2.4 Å for metals) and no surface tensions. The values in a vacuum are on the same structures. There most ions with two or more negative charges don't bind their last electrons, which only the basis holds in. CCSD(T) is a composite estimate of its basis limit in a vacuum, with ωB97M-V's solvation energy added: Hartree–Fock in quadruple zeta, MP2's correlation extrapolated from triple and quadruple zeta (both by PySCF), and Psi4's DLPNO-CCSD(T) less its local MP2 in triple zeta, with its normal cut-offs, but for a tight one on pairs and looser ones on triples. The bases are jun-cc-pV(n+d)Z for H, B to F and Al to Cl, cc-pwCVnZ for the d block, and aug-cc-pwCVnZ less its highest diffuse shell for the heavier p block, with core potentials from Cu on. The d block's outer cores and the heavier p block's d shells are correlated, and other cores are frozen. On 14 small reactions of ours, the local approximation was 0.014 eV (0.6% of their mean size) from canonical CCSD(T) on average, and at most 0.04 eV (3%), and bound every complex a little too weakly. ωB97M-V was repeated in def2-QZVPPD, as a check of the basis. Psi4 repeated ωB97M-V as a second code, with PCMSolver's IEF-PCM on the same spheres, in the median of five tilings. It began from PySCF's orbitals in a small basis, and took from PySCF SMD's surface tensions and any core potentials' integrals.", "charges_and_bond_orders": "Charges, Wiberg's bond orders (both in intrinsic atomic orbitals) and frontier levels are ωB97M-V's in SMD. Atoms are numbered by their lines in that point's own structure, and angles are in degrees.", "free_energies": "A free energy adds to each method's energy the zero-point and thermal terms of a rigid rotor and harmonic oscillator, with Grimme's free-rotor entropy for soft modes, at 1 mol/L. Each state is the lowest arrangement that was found for it, with no symmetry number or entropy of conformers, so values are for one bond. Changes of conformer and of hydrogen bonds, the moves of protons away from an intermediate's centre or within the reactants' and products' complexes, and a metal's uptake of water are all taken to be fast.", "barriers_and_rates": "The barrier is the largest rise in free energy along the path, from the separate reactants, their complex, or any intermediate that is reached before that rise's top. B3LYP-D4, with estimated thermal terms, judges which minima off the path are so reached. But where such a minimum seemed deep enough to raise the barrier, and its way in lay within about 30 kJ/mol of that top, ωB97M-V at 25 °C settles it for all methods. Every method's barrier is along the path that is lowest by ωB97M-V, which needn't be its own lowest. Rates are Eyring's, with no tunnelling or recrossing. The continuum is that of pure water at 25 °C at every temperature, which is a rough stand-in for a hot or concentrated bath, and its own entropy is counted in the energy. Bringing molecules together costs a gas's entropy here, so a barrier from the separate reactants probably grows too fast with temperature, by roughly 15 kJ/mol in 100 K, and these rates give no reliable activation energy."}, "known_errors": "These calculations missed their check against measurements, in every method. On 31 measured rates of molecules in water, ωB97M-V's barriers are 13 kJ/mol (17%) off on average, which is over a hundredfold in rate. It orders 49 of 53 clearly different pairs of molecules' rates rightly, but its differences are about as far off as the measured ones are large. Against 19 etch rates of Si, Ge and their compounds, each taken as one site's barrier, it's 27 kJ/mol (30%) off, and orders only 16 of 21 clear pairs rightly, so it doesn't predict selectivities. Its 22 activation energies are 30 kJ/mol (51%) too low on average. No molecule tested an oxidation, fluoride's attack on Si, or any bond of Si or Ge but Si–O, and nothing tested HfO₂, ZrO₂, a low-k film or any III–V compound but AlN. For bonds of Ge, ωB97M-V rightly makes SiGe slower than Si in TMAH, but with a barrier 40 kJ/mol (46%) too high. That of Ge in H₂O₂ is 57 (83%) too high, which wrongly makes it slower than Si there, though it really etches far faster. In our own tests, three new searches in place of the one, with an earlier and less thorough way of following them up, moved 102 barriers by 4 kJ/mol (6%) on average, 13 of them by over 10, and by at most 26. Converging and vibrating the structures again in a triple-zeta basis on every atom moved 21 smaller cases' barriers by 1.2 kJ/mol (1.4%) on average, and by at most 4. The forces leave out the grid's response. Adding it, on a finer grid, moved 34 structures' free energies by 0.3 kJ/mol on average (0.4% of a typical barrier), and by at most 3.", "separate_reactants": {"about": "The zero of every level is the cluster alone at 1 mol/L, and the etchant together with its waters at 1 mol/L, each in the continuum. The etchant's waters are arranged as in a further search, for forms with fewer hydrogen bonds, whose softer vibrations lower the free energy. ", "cluster": {"centre": "Ge2", "centre's_charge": 0.92, "centre's_neighbours": [{"atoms": "Ge2–Ge5", "group": "GeH₃, which leaves", "length_ang": 2.448, "bond_order": 0.93, "charge": 0.25}, {"atoms": "Ge2–O1", "group": "OH", "length_ang": 1.833, "bond_order": 0.74, "charge": -0.89, "hydrogen_bonds_accepted": 0, "angle_from_the_leaving_atom": 109}, {"atoms": "Ge2–O3", "group": "OH", "length_ang": 1.833, "bond_order": 0.74, "charge": -0.89, "hydrogen_bonds_accepted": 0, "angle_from_the_leaving_atom": 109}, {"atoms": "Ge2–Ge4", "group": "GeH₃", "length_ang": 2.439, "bond_order": 0.95, "charge": 0.28, "angle_from_the_leaving_atom": 123}], "highest_filled_eV": -9.224, "lowest_empty_eV": 0.907}, "etchant_with_its_waters": {"molecules": "F⁻ + 6 H₂O", "highest_filled_eV": -11.14, "imaginary_modes_counted_as_real_per_cm": ["4i"]}}, "mechanism": "associative: the centre takes a new group, and the bond breaks afterwards", "lowest_path_found": [{"point": "the reactants' complex", "molecules": "Ge₃H₈O₂ + F⁻ + 6 H₂O", "free_energy_at_25_C_kJ_per_mol": {"ωB97M-V": 27.1, "PBE0-D3(BJ)": 18.2, "r²SCAN-D4": 15.3, "LC-ωPBE-D3(BJ)": 30.6, "ωB97M-V in C-PCM": 17.2}, "energy_without_thermal_terms_by_ωB97M-V_kJ_per_mol": -65.8, "centre": "Ge2", "centre's_charge": 0.9, "centre's_neighbours": [{"atoms": "Ge2–Ge5", "group": "GeH₃, which leaves", "length_ang": 2.444, "bond_order": 0.94, "charge": 0.26}, {"atoms": "Ge2–O1", "group": "OH", "length_ang": 1.826, "bond_order": 0.74, "charge": -0.86, "hydrogen_bonds_accepted": 1, "angle_from_the_leaving_atom": 110}, {"atoms": "Ge2–O3", "group": "OH", "length_ang": 1.828, "bond_order": 0.74, "charge": -0.86, "hydrogen_bonds_accepted": 1, "angle_from_the_leaving_atom": 104}, {"atoms": "Ge2–Ge4", "group": "GeH₃", "length_ang": 2.442, "bond_order": 0.94, "charge": 0.27, "angle_from_the_leaving_atom": 122}]}, {"point": "saddle 1", "what": "Between the two ends of its descents, Ge2–F6 forms.", "unstable_mode_per_cm": "62i", "that_mode_mostly_changes": ["Ge2–F6"], "free_energy_at_25_C_kJ_per_mol": {"ωB97M-V": 55.8, "PBE0-D3(BJ)": 53.4, "r²SCAN-D4": 49.8, "LC-ωPBE-D3(BJ)": 59.9, "ωB97M-V in C-PCM": 38.0}, "energy_without_thermal_terms_by_ωB97M-V_kJ_per_mol": -24.5, "centre": "Ge2", "centre's_charge": 0.94, "centre's_neighbours": [{"atoms": "Ge2–Ge5", "group": "GeH₃, which leaves", "length_ang": 2.444, "bond_order": 0.93, "charge": 0.25}, {"atoms": "Ge2–O1", "group": "OH", "length_ang": 1.868, "bond_order": 0.65, "charge": -0.87, "hydrogen_bonds_accepted": 1, "angle_from_the_leaving_atom": 103}, {"atoms": "Ge2–O3", "group": "OH", "length_ang": 1.839, "bond_order": 0.69, "charge": -0.81, "hydrogen_bonds_accepted": 2, "angle_from_the_leaving_atom": 115}, {"atoms": "Ge2–Ge4", "group": "GeH₃", "length_ang": 2.439, "bond_order": 0.93, "charge": 0.27, "angle_from_the_leaving_atom": 123}, {"atoms": "Ge2–F6", "group": "F", "length_ang": 2.517, "bond_order": 0.13, "charge": -0.73, "hydrogen_bonds_accepted": 1, "angle_from_the_leaving_atom": 86}], "other_imaginary_modes_counted_as_real_per_cm": ["9i"]}, {"point": "intermediate 1", "what": "an adduct", "molecules": "Ge₃H₈O₂F⁻ + 6 H₂O", "free_energy_at_25_C_kJ_per_mol": {"ωB97M-V": 50.9, "PBE0-D3(BJ)": 50.5, "r²SCAN-D4": 46.4, "LC-ωPBE-D3(BJ)": 56.1, "ωB97M-V in C-PCM": 39.0}, "energy_without_thermal_terms_by_ωB97M-V_kJ_per_mol": -31.8, "centre": "Ge2", "centre's_charge": 0.94, "centre's_neighbours": [{"atoms": "Ge2–Ge5", "group": "GeH₃, which leaves", "length_ang": 2.443, "bond_order": 0.93, "charge": 0.25}, {"atoms": "Ge2–O1", "group": "OH", "length_ang": 1.935, "bond_order": 0.54, "charge": -0.84, "hydrogen_bonds_accepted": 2, "angle_from_the_leaving_atom": 98}, {"atoms": "Ge2–O3", "group": "OH", "length_ang": 1.857, "bond_order": 0.67, "charge": -0.8, "hydrogen_bonds_accepted": 2, "angle_from_the_leaving_atom": 115}, {"atoms": "Ge2–Ge4", "group": "GeH₃", "length_ang": 2.439, "bond_order": 0.93, "charge": 0.26, "angle_from_the_leaving_atom": 128}, {"atoms": "Ge2–F6", "group": "F", "length_ang": 2.149, "bond_order": 0.27, "charge": -0.68, "hydrogen_bonds_accepted": 1, "angle_from_the_leaving_atom": 87}]}, {"point": "saddle 2", "what": "Between the two ends of its descents, Ge2–Ge5 breaks.", "unstable_mode_per_cm": "49i", "that_mode_mostly_changes": ["Ge2–Ge5"], "free_energy_at_25_C_kJ_per_mol": {"ωB97M-V": 119.2, "PBE0-D3(BJ)": 117.6, "r²SCAN-D4": 113.0, "LC-ωPBE-D3(BJ)": 143.8, "ωB97M-V in C-PCM": 94.1}, "energy_without_thermal_terms_by_ωB97M-V_kJ_per_mol": 33.2, "centre": "Ge2", "centre's_charge": 1.35, "centre's_neighbours": [{"atoms": "Ge2–Ge5", "group": "GeH₃, which leaves", "length_ang": 3.58, "bond_order": 0.11, "charge": -0.38}, {"atoms": "Ge2–O1", "group": "OH", "length_ang": 1.794, "bond_order": 0.76, "charge": -0.86, "hydrogen_bonds_accepted": 1, "angle_from_the_leaving_atom": 92}, {"atoms": "Ge2–O3", "group": "OH", "length_ang": 1.811, "bond_order": 0.73, "charge": -0.84, "hydrogen_bonds_accepted": 1, "angle_from_the_leaving_atom": 71}, {"atoms": "Ge2–Ge4", "group": "GeH₃", "length_ang": 2.437, "bond_order": 0.91, "charge": 0.3, "angle_from_the_leaving_atom": 77}, {"atoms": "Ge2–F6", "group": "F", "length_ang": 1.805, "bond_order": 0.58, "charge": -0.61, "hydrogen_bonds_accepted": 0, "angle_from_the_leaving_atom": 166}]}, {"point": "intermediate 2", "what": "an intermediate with the bond broken and a new group on the centre", "molecules": "Ge₂H₅O₂F + GeH₃⁻ + 6 H₂O", "free_energy_at_25_C_kJ_per_mol": {"ωB97M-V": 104.8, "PBE0-D3(BJ)": 103.8, "r²SCAN-D4": 97.4, "LC-ωPBE-D3(BJ)": 126.5, "ωB97M-V in C-PCM": 89.1}, "energy_without_thermal_terms_by_ωB97M-V_kJ_per_mol": 23.6, "centre": "Ge2", "centre's_charge": 1.37, "centre's_neighbours": [{"atoms": "Ge2–Ge5", "group": "GeH₃, which leaves", "length_ang": 4.171, "bond_order": 0, "charge": -0.39}, {"atoms": "Ge2–O1", "group": "OH", "length_ang": 1.783, "bond_order": 0.81, "charge": -0.86, "hydrogen_bonds_accepted": 1, "angle_from_the_leaving_atom": 136}, {"atoms": "Ge2–O3", "group": "OH", "length_ang": 1.798, "bond_order": 0.76, "charge": -0.82, "hydrogen_bonds_accepted": 2, "angle_from_the_leaving_atom": 49}, {"atoms": "Ge2–Ge4", "group": "GeH₃", "length_ang": 2.437, "bond_order": 0.92, "charge": 0.3, "angle_from_the_leaving_atom": 71}, {"atoms": "Ge2–F6", "group": "F", "length_ang": 1.802, "bond_order": 0.59, "charge": -0.6, "hydrogen_bonds_accepted": 0, "angle_from_the_leaving_atom": 117}]}, {"point": "saddle 3", "what": "Between the two ends of its descents, H14 moves from O3 to Ge5.", "unstable_mode_per_cm": "1417i", "that_mode_mostly_changes": ["O3–H14", "Ge5–H14"], "free_energy_at_25_C_kJ_per_mol": {"ωB97M-V": 124.7, "PBE0-D3(BJ)": 115.3, "r²SCAN-D4": 101.8, "LC-ωPBE-D3(BJ)": 136.0, "ωB97M-V in C-PCM": 105.5}, "energy_without_thermal_terms_by_ωB97M-V_kJ_per_mol": 53.5, "centre": "Ge2", "centre's_charge": 1.36, "centre's_neighbours": [{"atoms": "Ge2–Ge5", "group": "GeH₃, which leaves", "length_ang": 4.092, "bond_order": 0, "charge": -0.1}, {"atoms": "Ge2–O1", "group": "OH", "length_ang": 1.798, "bond_order": 0.78, "charge": -0.86, "hydrogen_bonds_accepted": 1, "angle_from_the_leaving_atom": 142}, {"atoms": "Ge2–O3", "group": "OH", "length_ang": 1.761, "bond_order": 0.87, "charge": -0.9, "hydrogen_bonds_accepted": 2, "angle_from_the_leaving_atom": 45}, {"atoms": "Ge2–Ge4", "group": "GeH₃", "length_ang": 2.436, "bond_order": 0.92, "charge": 0.27, "angle_from_the_leaving_atom": 76}, {"atoms": "Ge2–F6", "group": "F", "length_ang": 1.814, "bond_order": 0.56, "charge": -0.61, "hydrogen_bonds_accepted": 0, "angle_from_the_leaving_atom": 111}], "other_changing_bonds": [{"atoms": "O3–H14", "length_ang": 1.275, "bond_order": 0.36}, {"atoms": "Ge5–H14", "length_ang": 1.823, "bond_order": 0.57}]}, {"point": "the products' complex", "molecules": "Ge₂H₄O₂F⁻ + GeH₄ + 6 H₂O", "free_energy_at_25_C_kJ_per_mol": {"ωB97M-V": 53.0, "PBE0-D3(BJ)": 56.7, "r²SCAN-D4": 42.8, "LC-ωPBE-D3(BJ)": 59.2, "ωB97M-V in C-PCM": 39.7}, "energy_without_thermal_terms_by_ωB97M-V_kJ_per_mol": -25.2, "centre": "Ge2", "centre's_charge": 1.34, "centre's_neighbours": [{"atoms": "Ge2–Ge5", "group": "GeH₄, which leaves", "length_ang": 4.401, "bond_order": 0, "charge": 0.39}, {"atoms": "Ge2–O1", "group": "OH", "length_ang": 1.817, "bond_order": 0.72, "charge": -0.88, "hydrogen_bonds_accepted": 1}, {"atoms": "Ge2–O3", "group": "O", "length_ang": 1.726, "bond_order": 1.02, "charge": -1.01, "hydrogen_bonds_accepted": 2}, {"atoms": "Ge2–Ge4", "group": "GeH₃", "length_ang": 2.438, "bond_order": 0.91, "charge": 0.25}, {"atoms": "Ge2–F6", "group": "F", "length_ang": 1.829, "bond_order": 0.54, "charge": -0.62, "hydrogen_bonds_accepted": 0}]}], "barrier": {"at_25_C_kJ_per_mol": {"ωB97M-V": 124.7, "PBE0-D3(BJ)": 117.6, "r²SCAN-D4": 113.0, "LC-ωPBE-D3(BJ)": 143.8, "ωB97M-V in C-PCM": 105.5}, "range_over_the_methods_kJ_per_mol": 38.3, "that_range_as_percent_of_ωB97M-V's_barrier": 31, "by_ωB97M-V_it_runs": "from the separate reactants to saddle 3", "its_parts_by_ωB97M-V_kJ_per_mol": {"energy_in_a_vacuum": -52.3, "the_continuum": 105.8, "zero_point_energy": 1.1, "thermal_enthalpy": -8.7, "minus_T_times_entropy": 78.8}, "the_same_rise_by_the_structures'_B3LYP-D4_kJ_per_mol": 123.5, "the_same_rise_in_repeats_kJ_per_mol": {"ωB97M-V/def2-QZVPPD": 127.4, "ωB97M-V by Psi4": 124.5}}, "rates": [{"celsius": 25, "barrier_by_ωB97M-V_kJ_per_mol": 124.7, "log10_of_the_rate_per_second_with_1_mol_per_L_of_etchant": {"ωB97M-V": -9.1, "PBE0-D3(BJ)": -7.8, "r²SCAN-D4": -7.0, "LC-ωPBE-D3(BJ)": -12.4, "ωB97M-V in C-PCM": -5.7}, "log10_of_the_dilute_rate_constant_from_the_separate_reactants_by_ωB97M-V_L_per_mol_s": -9.1}, {"celsius": 80, "barrier_by_ωB97M-V_kJ_per_mol": 138.7, "log10_of_the_rate_per_second_with_1_mol_per_L_of_etchant": {"ωB97M-V": -7.6, "PBE0-D3(BJ)": -6.6, "r²SCAN-D4": -5.9, "LC-ωPBE-D3(BJ)": -10.5, "ωB97M-V in C-PCM": -4.8}}], "another_path": {"mechanism": "direct: no adduct of the new group was found to lie on the path", "points": ["the reactants' complex", {"point": "saddle 4", "what": "Between the two ends of its descents, Ge2–F6 forms and Ge2–Ge5 breaks.", "unstable_mode_per_cm": "77i", "that_mode_mostly_changes": ["Ge2–Ge5"], "free_energy_at_25_C_kJ_per_mol": {"ωB97M-V": 120.3, "PBE0-D3(BJ)": 124.2, "r²SCAN-D4": 115.9, "LC-ωPBE-D3(BJ)": 147.3, "ωB97M-V in C-PCM": 99.6}, "energy_without_thermal_terms_by_ωB97M-V_kJ_per_mol": 34.8, "centre": "Ge2", "centre's_charge": 1.33, "centre's_neighbours": [{"atoms": "Ge2–Ge5", "group": "GeH₃, which leaves", "length_ang": 3.699, "bond_order": 0.08, "charge": -0.43}, {"atoms": "Ge2–O1", "group": "OH", "length_ang": 1.793, "bond_order": 0.78, "charge": -0.86, "hydrogen_bonds_accepted": 1, "angle_from_the_leaving_atom": 76}, {"atoms": "Ge2–O3", "group": "OH", "length_ang": 1.793, "bond_order": 0.78, "charge": -0.86, "hydrogen_bonds_accepted": 1, "angle_from_the_leaving_atom": 92}, {"atoms": "Ge2–Ge4", "group": "GeH₃", "length_ang": 2.432, "bond_order": 0.93, "charge": 0.32, "angle_from_the_leaving_atom": 70}, {"atoms": "Ge2–F6", "group": "F", "length_ang": 1.84, "bond_order": 0.53, "charge": -0.59, "hydrogen_bonds_accepted": 1, "angle_from_the_leaving_atom": 169}]}, "intermediate 2", "saddle 3", "the products' complex"], "barrier_at_25_C_kJ_per_mol": {"ωB97M-V": 124.7, "PBE0-D3(BJ)": 124.2, "r²SCAN-D4": 115.9, "LC-ωPBE-D3(BJ)": 147.3, "ωB97M-V in C-PCM": 105.5}}, "net_reaction": {"about": "That bond's reaction with the neutral reagent, between separate molecules in the continuum with no explicit water, each at 1 mol/L but for water, which is pure. Against eight measured equilibria, ωB97M-V's net reactions are 28 kJ/mol (109%) too favourable for the four in which HF replaces a borate's OH, and 6 (47%) off on average for the rest. Against the NBS tables (Wagman et al., J. Phys. Chem. Ref. Data 11, Suppl. 2, 1982), ωB97M-V in SMD hydrates a lone HF 14 kJ/mol (43%) too weakly, and a water 4 kJ/mol (16%) too strongly, which by itself makes the side with HF too high.", "smiles": "F + [OH][Ge]([OH])([GeH3])[GeH3] >> [GeH4] + [OH][Ge]([OH])([F])[GeH3]", "free_energy_at_25_C_kJ_per_mol": {"ωB97M-V": -57.6, "PBE0-D3(BJ)": -43.6, "r²SCAN-D4": -58.6, "LC-ωPBE-D3(BJ)": -52.6, "CCSD(T)": -48.6, "ωB97M-V in C-PCM": -55.9}, "energy_without_thermal_terms_by_ωB97M-V_kJ_per_mol": -48.8}, "other_saddles_or_held_points": {"about": "These are the structures' own B3LYP-D4 energies, with no thermal terms, above the reactants' complex. None is on the paths above.", "list": [{"between": ["the reactants' complex", "an adduct"], "is_a_saddle": true, "energy_kJ_per_mol": 100.0, "changing_bonds_ang": ["Ge–O 2.09", "F–H 1.09", "O–H 1.27", "O–H 1.13", "O–H 1.30"]}]}, "starts_in_the_search": 8830, "series": ["Ge–GeH₃, with OH or GeH₃ on the centre, in which what changes is the number of GeH₃ groups on the centre", "Ge(GeH₃)–GeH₃, with H or OH on the centre, in which what changes is the number of OH groups on the centre", "Ge(GeH₃)–GeH₃, with OH or F on the centre, in which what changes is the number of F groups on the centre", "M(OH)₂ with two M′H₃ groups, one of which leaves, in which what changes is the elements M and M′", "Ge(GeH₃)(OH)₂–GeH₃ with each etchant"], "structures_ang": {"the separate cluster": ["O -1.349 -1.132 1.211", "Ge -0.415 0.057 0.174", "O -1.645 1.314 -0.341", "Ge 1.050 1.229 1.732", "Ge 0.430 -1.097 -1.813", "H -1.805 -1.797 0.670", "H -2.152 1.022 -1.116", "H 0.211 1.858 2.860", "H 2.054 0.228 2.332", "H 1.812 2.332 0.977", "H 1.154 -0.086 -2.721", "H 1.410 -2.206 -1.389", "H -0.755 -1.722 -2.577"], "the reactants' complex": ["O 1.219 0.192 0.281", "Ge 0.112 0.038 1.726", "O -1.478 -0.589 1.076", "Ge 1.184 -1.679 3.090", "Ge -0.425 2.257 2.601", "F 0.287 1.685 -1.655", "O 0.638 -0.422 -3.248", "O 1.540 -2.069 -1.109", "O -2.220 1.053 -1.039", "O -1.118 -2.753 -0.596", "O 1.063 3.978 -0.642", "O -2.011 -1.172 -2.729", "H 0.862 0.800 -0.424", "H -1.356 -1.426 0.560", "H 1.337 -2.967 2.259", "H 0.319 -1.970 4.330", "H 2.574 -1.195 3.543", "H -1.552 2.886 1.761", "H -0.875 2.153 4.070", "H 0.832 3.144 2.517", "H 1.063 -1.060 -2.640", "H 0.544 0.400 -2.702", "H 2.383 -2.511 -0.928", "H 1.520 -1.256 -0.532", "H -2.052 0.510 -0.234", "H -1.313 1.364 -1.290", "H -1.503 -2.287 -1.377", "H -0.149 -2.675 -0.740", "H 1.131 3.815 0.311", "H 0.767 3.111 -1.024", "H -1.098 -0.969 -3.042", "H -2.225 -0.385 -2.174"], "saddle 1": ["O 0.218 0.345 -2.247", "Ge -0.325 1.197 -0.675", "O -1.084 -0.344 -0.018", "Ge -2.015 2.836 -1.310", "Ge 1.784 1.826 0.389", "F -1.380 1.676 1.559", "O 0.055 1.068 3.559", "O -0.173 -3.445 -2.773", "O 1.847 -1.802 -1.656", "O 1.598 -1.158 3.254", "O 0.706 -2.247 0.847", "O -2.375 -2.018 -1.738", "H 0.645 0.972 -2.851", "H -1.522 -0.017 0.795", "H -1.953 3.119 -2.827", "H -3.414 2.290 -0.963", "H -1.781 4.155 -0.551", "H 1.583 2.956 1.415", "H 2.732 2.330 -0.721", "H 2.435 0.614 1.078", "H 0.643 1.825 3.703", "H -0.508 1.324 2.758", "H -0.960 -2.974 -2.420", "H 0.587 -2.931 -2.419", "H 1.328 -0.995 -1.892", "H 1.592 -1.977 -0.721", "H 2.501 -0.834 3.116", "H 1.049 -0.335 3.349", "H 0.030 -1.585 0.569", "H 1.068 -1.883 1.688", "H -1.960 -1.398 -1.086", "H -2.948 -2.591 -1.208"], "intermediate 1": ["O -0.394 -0.778 -1.905", "Ge 0.860 -0.204 -0.549", "O -0.459 0.926 0.108", "Ge 2.510 0.917 -1.952", "Ge 1.087 -2.331 0.632", "F 1.941 0.699 1.074", "O -1.310 -0.365 3.903", "O -2.497 -2.158 -0.794", "O -1.281 1.239 -3.543", "O -0.720 3.146 -1.516", "O -2.532 -0.299 1.352", "O 1.443 -0.043 3.514", "H 0.045 -1.407 -2.499", "H -0.052 1.359 0.877", "H 2.316 0.563 -3.442", "H 2.360 2.444 -1.785", "H 3.939 0.517 -1.531", "H 2.468 -2.447 1.307", "H 0.922 -3.499 -0.363", "H -0.005 -2.452 1.714", "H -0.349 -0.252 3.721", "H -1.741 -0.352 3.022", "H -2.643 -1.615 0.007", "H -1.744 -1.694 -1.237", "H -1.128 2.012 -2.960", "H -0.978 0.482 -2.983", "H -0.645 2.368 -0.911", "H 0.198 3.427 -1.653", "H -3.298 0.295 1.341", "H -1.818 0.186 0.861", "H 1.652 0.233 2.579", "H 1.853 -0.916 3.610"], "saddle 2": ["O 1.189 -0.797 -0.028", "Ge 2.068 0.506 -0.894", "O 1.392 2.122 -0.435", "Ge 2.911 0.040 -3.132", "Ge -0.754 1.207 -2.982", "F 3.491 0.576 0.213", "O -1.510 -0.900 -0.206", "O -1.817 -3.230 1.211", "O -2.085 0.884 1.768", "O 1.193 -0.556 2.755", "O 0.331 2.035 2.152", "O -1.431 -1.387 3.308", "H 0.204 -0.803 -0.167", "H 0.668 2.283 -1.079", "H 1.967 -0.993 -3.757", "H 4.339 -0.517 -2.994", "H 2.898 1.365 -3.903", "H -0.572 0.909 -4.542", "H -1.833 0.034 -2.762", "H -1.863 2.344 -3.185", "H -1.805 -0.194 0.422", "H -1.743 -0.587 -1.101", "H -1.731 -2.480 0.577", "H 0.711 1.179 2.463", "H -1.257 1.422 1.899", "H 1.257 -0.714 1.786", "H -1.032 -3.777 1.058", "H 0.308 -0.913 3.002", "H 0.702 2.138 1.246", "H -2.827 1.506 1.792", "H -1.571 -2.110 2.655", "H -1.797 -0.593 2.861"], "intermediate 2": ["O 1.813 -1.078 0.865", "Ge 1.452 -0.926 -0.874", "O 0.737 0.706 -1.121", "Ge 0.345 -2.889 -1.800", "Ge -1.822 0.298 -3.151", "F 3.085 -0.698 -1.602", "O -2.491 -0.660 0.459", "O -0.561 -1.594 2.260", "O -0.198 0.933 3.243", "O 2.346 1.214 2.152", "O 2.204 2.813 -0.116", "O -1.141 1.740 0.733", "H 2.063 -0.216 1.313", "H 0.028 0.687 -1.842", "H 1.283 -4.076 -1.540", "H 0.145 -2.637 -3.297", "H -0.984 -3.042 -1.056", "H -2.662 -0.857 -2.416", "H -3.093 1.239 -3.393", "H -1.890 -0.400 -4.588", "H -2.102 0.247 0.518", "H -2.468 -0.868 -0.492", "H 0.289 -1.521 1.770", "H -1.247 -1.384 1.585", "H -0.569 1.112 4.120", "H -0.387 -0.021 3.042", "H 1.484 1.252 2.623", "H 2.283 1.878 1.426", "H 1.657 2.143 -0.588", "H 1.635 3.593 -0.040", "H -0.822 1.585 1.649", "H -0.412 1.428 0.157"], "saddle 3": ["O 1.967 -0.820 0.808", "Ge 1.400 -0.734 -0.895", "O 0.463 0.734 -1.158", "Ge 0.505 -2.864 -1.668", "Ge -1.833 0.285 -3.186", "F 2.953 -0.410 -1.774", "O -2.256 -1.279 0.839", "O -0.063 -1.611 2.540", "O -0.136 1.039 3.204", "O 2.277 1.622 1.956", "O 1.642 3.013 -0.358", "O -1.442 1.337 0.719", "H 2.136 0.081 1.202", "H -0.461 0.575 -2.022", "H 0.942 -3.050 -3.128", "H -1.025 -2.800 -1.569", "H 1.070 -3.979 -0.776", "H -3.154 -0.319 -2.577", "H -2.433 1.489 -4.008", "H -1.577 -0.744 -4.352", "H -2.043 -0.316 0.740", "H -2.058 -1.665 -0.028", "H 0.687 -1.433 1.925", "H -0.855 -1.605 1.952", "H -0.143 0.049 3.120", "H -0.464 1.242 4.093", "H 2.050 2.210 1.197", "H 1.450 1.548 2.482", "H 0.943 3.673 -0.240", "H 1.180 2.209 -0.723", "H -1.016 1.364 1.602", "H -0.705 1.157 0.083"], "the products' complex": ["O 1.997 -0.911 0.790", "Ge 1.394 -0.695 -0.911", "O 0.621 0.833 -1.132", "Ge 0.439 -2.816 -1.638", "Ge -2.307 0.087 -3.161", "F 2.980 -0.561 -1.812", "O -2.316 -1.091 0.919", "O -0.085 -1.492 2.538", "O -0.042 1.180 3.099", "O 2.495 1.514 2.003", "O 1.997 2.905 -0.327", "O -1.331 1.420 0.557", "H 2.242 -0.043 1.207", "H -1.023 0.081 -4.007", "H -0.824 -3.127 -0.821", "H 1.497 -3.908 -1.401", "H 0.099 -2.725 -3.133", "H -3.518 -0.178 -4.076", "H -2.228 -1.019 -2.098", "H -2.476 1.454 -2.479", "H -2.027 -0.158 0.732", "H -2.206 -1.554 0.074", "H 0.665 -1.384 1.906", "H -0.888 -1.464 1.966", "H -0.366 1.424 3.979", "H -0.094 0.189 3.047", "H 1.636 1.509 2.482", "H 2.342 2.101 1.223", "H 1.457 2.122 -0.676", "H 1.359 3.624 -0.210", "H -0.907 1.483 1.437", "H -0.582 1.200 -0.078"], "saddle 4": ["O 0.567 1.050 0.784", "Ge -0.111 1.265 -0.862", "O -0.708 -0.306 -1.489", "Ge -1.351 3.272 -1.448", "Ge -3.045 1.609 1.364", "F 1.448 1.415 -1.827", "O -2.555 -1.654 0.073", "O 3.298 -0.551 -1.812", "O 1.131 -2.279 -1.414", "O 2.909 -0.324 0.952", "O -0.665 -1.142 2.109", "O 1.420 -2.643 1.324", "H 1.452 0.588 0.791", "H -0.011 -1.025 -1.456", "H -0.494 4.019 -2.493", "H -1.516 4.107 -0.176", "H -2.688 2.829 -2.047", "H -4.134 2.779 1.522", "H -3.890 0.553 2.237", "H -2.164 2.099 2.610", "H -3.162 -0.950 0.363", "H -1.947 -1.178 -0.544", "H 4.052 -0.498 -2.417", "H -0.307 -0.308 1.730", "H 1.961 -1.806 -1.636", "H 2.517 -1.200 1.162", "H 2.740 0.235 -1.990", "H 3.218 -0.417 0.025", "H -1.375 -1.394 1.475", "H 1.232 -2.516 -0.464", "H 0.618 -2.186 1.700", "H 1.559 -3.443 1.851"]}, "run_times": ["search by a learned potential (OrbMol-v2) plus a model of solvation (32 atoms): 828 s on 32 vCPUs (AMD EPYC).", "convergence of saddles, with the descents to their ends, by B3LYP-D4 in C-PCM water, in PySCF, 7 runs (32 atoms): 219 to 1,729 s each on 16 vCPUs (AMD EPYC, Intel Xeon).", "relaxation of the lowest candidates by B3LYP-D4 in C-PCM water, in PySCF, 4 runs (32 atoms): 637 to 761 s each on 16 vCPUs (AMD EPYC, Intel Xeon).", "vibrations by B3LYP-D4 in C-PCM water, in PySCF, 8 runs (32 atoms): 1,275 to 1,634 s each on 32 vCPUs (AMD EPYC, Intel Xeon).", "search by a learned potential (OrbMol-v2) plus a model of solvation, 2 runs (13 to 19 atoms): 85 to 645 s each on 16 vCPUs (AMD EPYC, Intel Xeon).", "relaxation of the lowest candidates by B3LYP-D4 in C-PCM water, in PySCF, 5 runs (2 to 19 atoms): 12 to 289 s each on 4 vCPUs (AMD EPYC).", "vibrations by B3LYP-D4 in C-PCM water, in PySCF, 2 runs (13 to 19 atoms): 180 to 385 s each on 16 vCPUs (AMD EPYC, Intel Xeon).", "search by a learned potential (OrbMol-v2) plus a model of solvation, 3 runs (2 to 10 atoms): 11 to 206 s each on 4 vCPUs (AMD EPYC).", "vibrations by B3LYP-D4 in C-PCM water, in PySCF, 3 runs (2 to 10 atoms): 7 to 180 s each on 4 vCPUs (AMD EPYC).", "def2-TZVPD single points in PySCF, in four functionals in SMD water, and in ωB97M-V also in C-PCM and a vacuum, 8 runs (32 atoms): 980 to 1,472 s each on 8 vCPUs (AMD EPYC, Intel Xeon).", "ωB97M-V/def2-QZVPPD single point in SMD water, in PySCF, 8 runs (32 atoms): 333 to 1,020 s each on 32 vCPUs (AMD EPYC, Intel Xeon).", "def2-TZVPD single points in PySCF, in four functionals in SMD water, and in ωB97M-V also in C-PCM and a vacuum, 5 runs (2 to 19 atoms): 11 to 246 s each on 4 vCPUs (AMD EPYC).", "ωB97M-V/def2-QZVPPD single point in SMD water, in PySCF, 2 runs (13 to 19 atoms): 138 to 249 s each on 4 vCPUs (AMD EPYC, Intel Xeon)."]}